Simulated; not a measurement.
{"material": "amorphous Zn₅₃Sn₃₈Ga₉ oxide", "nominal_atomic_percent": {"Ga": 3.71, "O": 58.76, "Sn": 15.67, "Zn": 21.86}, "how_its_cells_were_made": "The learned potential PET-MAD-S 1.6 cooled 6 melts of about 101 atoms (starting temperature 3300 to 4100 K) at 72 to 220 K/ps, with its pressure corrected to DFT's, to 45% of their starting temperature, and then to 300 K in a few ps. VASP, in r²SCAN+rVV10 without spin, then relaxed each glass's atoms and volume at 0 K. Springs kept the hot anions from pairing. So fast a quench leaves more disorder than a real glass has, and the composition may really crystallise or unmix.", "cell": "Number 6 of 6. One cell's values scatter about the glass's.", "atoms_in_the_cell": {"Ga": 2, "O": 57, "Sn": 16, "Zn": 22}, "structure": {"method": "A learned potential's quench, last relaxed in r²SCAN+rVV10 by our DFT code.", "cubic_cell_side_angstrom": 10.679, "positions_angstrom": {"Ga": [[2.32, 7.72, 5.23], [1.88, 1.9, 2.68]], "O": [[9.82, 4.45, 9.64], [2.4, 5.56, 5.31], [4.04, 7.75, 5.93], [2.33, 3.51, 7.23], [8.6, 2.27, 6.11], [1.59, 4.91, 9.81], [10.49, 3.56, 4.07], [1.46, 9.44, 5.13], [7.09, 7.81, 2.56], [5.79, 2.52, 4.65], [1.45, 7.62, 6.97], [3.92, 6.07, 8.56], [1.38, 10.38, 0.2], [1.5, 2.75, 1.11], [3.18, 0.61, 2.92], [4.47, 9.67, 0.51], [7.42, 10.09, 8.64], [6.4, 7.55, 8.38], [5.32, 4.85, 6.43], [4.34, 9.36, 8.39], [6.63, 5.02, 9.99], [8.74, 9.68, 3.44], [7.79, 4.72, 4.69], [1.65, 5.7, 1.53], [7.68, 4.62, 7.46], [6.91, 10.53, 1.31], [3.77, 0.7, 6.26], [3.72, 1.22, 9.43], [9.76, 5.45, 2.11], [1.08, 2.21, 9.2], [9.4, 3.08, 1.28], [4.74, 5.43, 3.36], [10.67, 4.65, 6.62], [3.97, 4.12, 0.15], [6.84, 4.41, 2.05], [1.1, 1.81, 5.7], [9.71, 10.5, 6.04], [9.25, 1.4, 8.63], [2.37, 7.9, 9.94], [6.67, 7.39, 5.41], [8.44, 1.91, 3.43], [10.17, 9.08, 9.01], [9.34, 0.02, 0.45], [0.36, 0.89, 3.19], [1.59, 10.5, 8.23], [5.43, 10.07, 3.75], [4.76, 6.86, 0.68], [2.65, 3.35, 3.68], [10.19, 7.27, 4.55], [2.14, 7.39, 3.41], [7.71, 8.04, 10.6], [9.04, 7.34, 7.15], [5.04, 2.22, 1.75], [10.27, 8.2, 1.48], [6.95, 2.36, 10.0], [6.81, 10.05, 5.97], [6.36, 1.74, 7.26]], "Sn": [[0.32, 6.87, 2.77], [0.22, 4.3, 0.74], [7.02, 8.94, 4.23], [5.9, 3.57, 0.45], [8.59, 3.93, 3.01], [8.09, 0.61, 7.16], [3.2, 6.0, 10.48], [6.85, 3.44, 6.06], [0.6, 3.95, 8.36], [8.29, 8.26, 8.71], [3.04, 10.01, 9.82], [5.02, 0.22, 1.98], [8.37, 9.07, 1.49], [0.04, 0.45, 9.55], [1.42, 3.8, 5.29], [9.96, 1.63, 4.78]], "Zn": [[2.29, 1.47, 7.36], [2.87, 5.52, 3.16], [9.52, 1.25, 1.91], [3.51, 5.0, 6.99], [5.62, 8.6, 6.91], [5.11, 6.26, 5.05], [4.9, 0.73, 7.98], [5.98, 5.61, 8.3], [8.03, 6.09, 6.07], [0.54, 9.39, 7.04], [2.8, 2.65, 10.33], [8.06, 3.81, 9.23], [5.44, 0.76, 5.25], [2.67, 0.17, 4.76], [10.64, 6.56, 6.38], [10.33, 9.3, 4.46], [7.58, 0.63, 10.27], [6.03, 6.24, 2.04], [0.63, 8.46, 10.58], [4.78, 3.43, 3.36], [5.66, 8.17, 10.25], [3.16, 7.76, 7.92]]}}, "density": {"method": "The volume that VASP's r²SCAN+rVV10 gave after the learned potential's quench.", "known_error": "It was 4% from the measured density (root mean square) in 45 oxide glasses and dense films.", "g_per_cm3": 5.98}, "thermal_conductivity": {"method": "Calculated by the harmonic theory of Allen and Feldman, in r²SCAN+rVV10 without spin, by our plane-wave PAW DFT code. That relaxed the cell's atoms again at its volume, to 0.003 eV/Å, and found its force constants by perturbation theory, at 500 eV and Γ. They were interpolated to 4×4×4 wavevectors, with the long-ranged forces of the Born charges. A mode's diffusivity sums its couplings to the others by the heat flux, and we gave that sum's delta function a Gaussian's standard deviation of 1 meV, which is four spacings of the lower half of the modes. The modes have Bose–Einstein statistics, and the structure is frozen at every temperature. Anharmonicity, the long free paths of sound waves, any electrons' heat and a film's interfaces are left out.", "known_error": "It usually reads low, and it failed its check on films. For about 55 bulk oxide glasses at room temperature, it gave a median 0.8 of the measured value, and 0.65 to 1.1 for eight in ten. About a quarter of those were measured as diffusivities, which we multiplied by our own heat capacities. For 19 oxide and nitride films the median was 0.8 too, but that range was 0.5 to 1.6, and it predicted the changes between one laboratory's films no better than assuming none. In–Zn and In–Ga–Zn oxides read 0.45 to 0.75, and no oxide of Hf or Zr could be checked. Other temperatures are nearly unchecked, and the cold values can be much lower still, as Si₃N₄'s was at 100 K.", "at_300_k_w_per_m_k": 0.773, "along_x_y_and_z_at_300_k_w_per_m_k": [0.785, 0.717, 0.816], "by_temperature_w_per_m_k": {"100 K": 0.436, "150 K": 0.571, "200 K": 0.663, "250 K": 0.728, "300 K": 0.773, "400 K": 0.827, "500 K": 0.857, "600 K": 0.875}}, "dielectric_response": {"method": "Perturbation theory in r²SCAN+rVV10 by our DFT code, on a shifted 2×2×2 mesh, with the ions' part from the harmonic modes at Γ. One soft mode can dominate that part in a cell.", "known_error": "These weren't themselves checked against measurements. In 356 oxide cells both constants were a median 2% above those of a method in VASP, whose static constant erred by about 25% against measured oxides. That one was 1.6 to 1.8 times too high for five of nine films with much La or Zr, and only 0.4 to 0.6 of the four highest measured constants, those of Nb₂O₅, SrTa₂O₆, LaLuO₃ and a bismuth borate.", "electronic_dielectric_constant": 4.14, "static_dielectric_constant": 14.5, "mean_born_charges_e": {"Ga": 2.93, "O": -2.04, "Sn": 3.9, "Zn": 2.18}}, "notes_on_the_results": {"remarks": ["1 of the 6 melts showed Bragg peaks at first, and ended amorphous only when cooled again, faster."]}, "run_times": ["r²SCAN+rVV10 relaxation, perturbation theory with a field and Allen–Feldman sums in our DFT code (97 atoms): 674 s on 16 vCPUs (AMD EPYC)."]}